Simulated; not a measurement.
{"material": "Ti on GaP(110)", "family": "semiconductors under one contact", "design": {"semiconductor": "GaP", "face": "(110)", "contact": "Ti"}, "name": "Ti on GaP(110)", "semiconductor": "GaP", "semiconductor_face": "(110)", "contact": "Ti", "contact_structure": "hcp", "contact_space_group": "P6_3/mmc", "spin": "none, so any magnetic order is left out", "terminating_element": null, "segregated_element": null, "method": "Periodic cells of alternating semiconductor and contact, each with two interfaces and its own orientation of the contact, which takes the strain. The learned potential PET-MAD chose each cell's endings and arrangement. Our DFT code then relaxed all but the semiconductor's middle in r²SCAN (PAW, 480 eV). A barrier joins r²SCAN's Fermi level to the bulk's HSE06 band edges through the electrostatic potential in that middle, with spin–orbit coupling in the valence edge. It and the interface energy are means of the cell's two interfaces. The interface energy is against the bulk semiconductor and the strained contact, whose strain energy is the learned potential's, at the chemical potentials given, which are in the middle of any range that is left free, and against the pure element for any added atoms. That with no reservoir has each cell at the potentials that favour it least, of those that the two crystals allow. A relaxation has settled once its forces are under 0.12 eV/Å and the next step promises under 0.03 eV, or once they are under 0.35 eV/Å and two steps have gained under 0.03 eV.", "check_against_measurements": {"summary": "The calculated electron barriers were compared with 84 published values, for cleanly laid metals and a few silicides on 16 semiconductors, and their difference between two semiconductors under one contact was 0.42 eV off (root mean square), or 0.38 eV without two partly finished cases. Diamond, SiC, GaN and ZnO were then set aside, as their barriers had been 0.6 to 1.2 eV off in separate checks of changing the contact, and on the other eleven it was 0.30 eV off, against 0.58 eV for predicting none, with barriers that were 0.16 eV too low on average, and nearly 0.4 eV on ZnS, ZnTe and CdTe. The difference between two contacts on one III–V crystal was worse than predicting none, and so was that between two nitrides or other such compounds on Si or Ge. On Ge, counting a later comparison, six of the seven contacts that were calculated under 0.35 eV measure 0.49 to 0.60. The ordered alloys, InAs, GaSb, AlSb, AlP, BP, BAs, BeTe, CdSe, the polar faces of CdS, compound contacts on any of these but Si and Ge, hole barriers, interface energies and the effect of changing the face are unchecked.", "properties": {"electron barrier": {"bar": "missed, with an error in a change of 0.42 eV, against a bar of 0.40 and 1.50 for predicting no change, once two partly finished cases are counted", "least_change_taken_as_resolved": "0.45 eV"}}, "failed": {"a barrier's change between two contacts on one III–V crystal": "an error in a change of 0.22 eV, against a bar of 0.40 and 0.17 for predicting no change", "a barrier's change between two nitrides or other such compounds on Si or Ge": "an error in a change of 0.36 eV, against a bar of 0.40 and 0.26 for predicting no change"}}, "notes": ["every interface is clean and at 0 K; the search lets the outer 3 to 4 Å of each crystal mix, which for a reactive metal can take up most or all of the contact, as that may be only 11 Å thick", "the search is short and can miss the lowest arrangement, and the barriers have no image lowering or band bending", "the k-mesh is shifted to leave out the zone's centre, so states at a band's very edge aren't sampled; a negative barrier means that the Fermi level lies in the band, and its size is rough", "VASP supplied the band edges' small steps from the k-mesh to the true extrema, and the spin–orbit shift"], "caution": "Some of these results are doubtful; see the notes after them.", "electron_barrier_eV": 1.24, "hole_barrier_eV": 0.99, "hse06_band_gap_eV": 2.23, "interface_energy_J_per_m2": -2.14, "interface_energy_with_no_reservoir_J_per_m2": -1.8, "values_are": "means over the cells", "cells_without_a_result": 0, "barrier_standard_error_eV": 0.28, "barrier_standard_error_is": "from the difference between a cell's two interfaces", "chemical_potentials_against_the_elements_eV": {"Ga": -0.53, "P": -0.53, "Ti": 0.0}, "cells": [{"contact_face": "(10-11)", "contact_strains_percent": [5.9, -4.2], "area_angstrom2": 63.0, "formula": "Ga33P40Ti50", "electron_barrier_eV": 1.31, "hole_barrier_eV": 0.93, "interface_energy_J_per_m2": -2.17, "rough_electron_barriers_at_the_semiconductors_upper_and_lower_faces_from_the_field_in_its_middle_eV": [0.77, 1.84], "depth_of_the_deepest_atom_whose_bonding_differs_from_the_bulks_angstrom": 4.1, "k_mesh": [4, 4, 1], "largest_force_eV_per_angstrom": 0.111, "relaxation_settled": true, "thickest_mixed_layer_angstrom": 3.1, "contact_atoms": 50, "contact_atoms_over_3.6_angstrom_from_the_semiconductors": 16, "structure_from_the_learned_potential": {"lattice_angstrom": [[3.854, 5.45, 0.0], [-7.707, 5.45, 0.0], [4.15, 1.016, 35.642]], "species": ["Ti", "Ti", "Ti", "Ti", "Ti", "Ti", "Ti", "Ti", "P", "P", "P", "Ti", "P", "Ti", "Ti", "Ti", "Ti", "Ti", "P", "P", "Ti", "Ti", "Ga", "Ti", "P", "Ga", "Ga", "Ga", "Ga", "Ga", "P", "P", "P", "Ga", "P", "Ga", "P", "Ga", "P", "Ga", "P", "Ga", "P", "Ga", "P", "Ga", "P", "Ga", "P", "Ga", "P", "Ga", "P", "Ga", "P", "Ga", "P", "Ga", "P", "Ga", "P", "Ga", "P", "Ga", "P", "Ga", "P", "Ga", "P", "Ga", "P", "Ga", "P", "Ga", "P", "Ga", "P", "Ga", "Ga", "P", "P", "P", "P", "Ga", "P", "Ti", "Ti", "Ti", "Ti", "Ga", "Ti", "Ti", "Ti", "Ga", "Ti", "P", "Ti", "P", "P", "Ti", "Ti", "Ti", "Ti", "Ti", "Ti", "Ti", "Ti", "Ti", "Ti", "Ti", "Ti", "Ti", "Ti", "Ti", "Ti", "Ti", "Ti", "Ti", "Ti", "Ti", "Ti", "Ti", "Ti"], "cartesian_positions_angstrom": [[-3.382, 4.606, -14.936], [2.391, 4.507, -14.86], [-1.527, 6.978, -14.842], [-4.41, 7.29, -14.749], [0.417, 1.683, -14.771], [-2.538, 9.834, -14.609], [1.448, 7.15, -14.216], [-0.416, 4.364, -14.054], [1.568, 3.006, -13.075], [3.456, 5.696, -12.895], [-2.39, 3.694, -12.732], [-0.906, 8.782, -12.784], [-0.36, 6.415, -12.664], [-2.773, 6.071, -12.702], [-5.622, 6.033, -12.247], [-3.752, 8.721, -12.171], [-0.522, 2.424, -11.762], [1.403, 5.083, -11.609], [-1.944, 9.539, -10.685], [-3.748, 6.773, -10.585], [-1.257, 7.17, -10.444], [-3.379, 4.365, -10.337], [-5.997, 7.866, -10.184], [3.845, 5.578, -10.16], [-2.254, 1.859, -9.949], [-0.747, 4.536, -9.929], [1.65, 4.87, -8.984], [-1.908, 8.088, -7.926], [-5.709, 7.976, -7.664], [-2.055, 2.724, -7.692], [-3.878, 9.657, -7.836], [-3.87, 4.176, -7.797], [0.045, 4.006, -7.5], [-3.794, 5.422, -5.811], [-1.959, 6.884, -5.806], [-7.712, 5.41, -5.818], [-5.748, 6.733, -5.726], [-0.056, 5.533, -5.716], [-1.923, 1.352, -5.782], [-1.927, 8.175, -3.854], [-3.854, 4.088, -3.854], [-5.781, 8.175, -3.854], [-3.854, 9.538, -3.854], [-1.927, 2.725, -3.854], [0.0, 4.088, -3.854], [-3.854, 5.45, -1.927], [-1.927, 6.812, -1.927], [-7.708, 5.45, -1.927], [-5.781, 6.812, -1.927], [0.0, 5.45, -1.927], [-1.927, 1.362, -1.927], [-1.927, 8.175, 0.0], [-3.854, 4.088, 0.0], [-5.781, 8.175, 0.0], [-3.854, 9.538, 0.0], [-1.927, 2.725, 0.0], [0.0, 4.088, 0.0], [-3.854, 5.45, 1.927], [-1.927, 6.812, 1.927], [-7.708, 5.45, 1.927], [-5.781, 6.812, 1.927], [0.0, 5.45, 1.927], [-1.927, 1.362, 1.927], [-1.927, 8.175, 3.854], [-3.854, 4.088, 3.854], [-5.781, 8.175, 3.854], [-3.854, 9.538, 3.854], [-1.927, 2.725, 3.854], [0.0, 4.088, 3.854], [-3.808, 5.406, 5.824], [-1.923, 6.805, 5.808], [-7.734, 5.472, 5.758], [-5.763, 6.774, 5.722], [-0.022, 5.404, 5.835], [-1.959, 1.323, 5.728], [1.886, 2.84, 7.434], [-3.843, 9.672, 7.744], [-1.98, 8.235, 7.675], [-1.883, 2.629, 7.632], [-3.819, 4.094, 7.861], [-0.077, 4.13, 7.888], [-5.462, 7.001, 9.357], [1.7, 6.278, 9.377], [-7.196, 5.477, 9.879], [-2.163, 7.091, 9.739], [2.042, 3.986, 9.837], [0.232, 8.023, 9.917], [-3.95, 5.362, 10.133], [-0.492, 5.368, 10.252], [-0.634, 2.718, 10.697], [-2.039, 9.094, 11.34], [-5.943, 7.115, 11.784], [2.425, 6.038, 11.886], [0.704, 4.089, 12.193], [-2.571, 3.773, 12.229], [-0.154, 7.176, 12.251], [-2.678, 6.635, 12.254], [-4.086, 8.859, 12.635], [-4.638, 5.228, 12.697], [-6.825, 5.284, 13.991], [-0.683, 5.378, 13.982], [-1.551, 8.333, 14.029], [-0.054, 2.364, 13.99], [-4.63, 7.212, 14.443], [1.22, 7.258, 14.484], [2.076, 4.454, 14.442], [-3.289, 4.642, 14.695], [-3.543, 9.014, 16.35], [-0.511, 0.73, 16.402], [-1.353, 3.53, 16.337], [-2.386, 6.392, 16.287], [1.427, 2.796, 16.617], [0.566, 5.498, 16.698], [-0.387, 8.293, 16.617], [-5.303, 5.503, 16.576], [2.654, 4.364, 18.94], [-2.256, 1.807, 18.474], [-3.167, 4.506, 18.522], [-4.238, 7.223, 18.507], [-0.197, 3.862, 18.824], [-1.29, 6.666, 18.792], [-2.162, 9.335, 18.684], [-7.036, 6.645, 19.048]]}, "structure_relaxed_in_r2scan": {"lattice_angstrom": [[3.854, 5.45, 0.0], [-7.707, 5.45, 0.0], [4.291, 1.132, 35.693]], "species": ["Ti", "Ti", "Ti", "Ti", "Ti", "Ti", "Ti", "Ti", "P", "P", "P", "Ti", "P", "Ti", "Ti", "Ti", "Ti", "Ti", "P", "P", "Ti", "Ti", "Ga", "Ti", "P", "Ga", "Ga", "Ga", "Ga", "Ga", "P", "P", "P", "Ga", "P", "Ga", "P", "Ga", "P", "Ga", "P", "Ga", "P", "Ga", "P", "Ga", "P", "Ga", "P", "Ga", "P", "Ga", "P", "Ga", "P", "Ga", "P", "Ga", "P", "Ga", "P", "Ga", "P", "Ga", "P", "Ga", "P", "Ga", "P", "Ga", "P", "Ga", "P", "Ga", "P", "Ga", "P", "Ga", "Ga", "P", "P", "P", "P", "Ga", "P", "Ti", "Ti", "Ti", "Ti", "Ga", "Ti", "Ti", "Ti", "Ga", "Ti", "P", "Ti", "P", "P", "Ti", "Ti", "Ti", "Ti", "Ti", "Ti", "Ti", "Ti", "Ti", "Ti", "Ti", "Ti", "Ti", "Ti", "Ti", "Ti", "Ti", "Ti", "Ti", "Ti", "Ti", "Ti", "Ti", "Ti"], "cartesian_positions_angstrom": [[-3.445, 4.54, -14.943], [2.294, 4.375, -14.936], [-1.645, 6.836, -14.807], [-4.498, 7.127, -14.855], [0.303, 1.63, -14.897], [-2.545, 9.778, -14.694], [1.389, 6.988, -14.23], [-0.487, 4.26, -13.976], [1.534, 2.838, -13.149], [3.452, 5.544, -13.091], [-2.498, 3.508, -12.728], [-1.016, 8.693, -12.738], [-0.417, 6.354, -12.622], [-2.873, 5.931, -12.646], [-5.702, 5.928, -12.299], [-3.827, 8.578, -12.255], [-0.532, 2.176, -11.87], [1.445, 4.933, -11.823], [-2.133, 9.471, -10.676], [-3.948, 6.692, -10.548], [-1.544, 7.076, -10.391], [-3.577, 4.224, -10.244], [-6.11, 7.677, -10.071], [3.607, 5.416, -10.051], [-2.151, 1.782, -9.898], [-1.052, 4.554, -10.916], [0.873, 5.003, -9.311], [-1.855, 8.178, -7.927], [-5.681, 8.125, -7.637], [-1.951, 2.796, -7.646], [-3.832, 9.637, -7.828], [-3.806, 4.217, -7.748], [0.071, 4.019, -7.433], [-3.76, 5.483, -5.776], [-1.901, 6.912, -5.819], [-7.671, 5.421, -5.823], [-5.726, 6.762, -5.739], [-0.012, 5.554, -5.686], [-1.888, 1.36, -5.773], [-1.927, 8.175, -3.854], [-3.854, 4.088, -3.854], [-5.781, 8.175, -3.854], [-3.854, 9.538, -3.854], [-1.927, 2.725, -3.854], [0.0, 4.088, -3.854], [-3.854, 5.45, -1.927], [-1.927, 6.812, -1.927], [-7.708, 5.45, -1.927], [-5.781, 6.812, -1.927], [0.0, 5.45, -1.927], [-1.927, 1.362, -1.927], [-1.927, 8.175, 0.0], [-3.854, 4.088, 0.0], [-5.781, 8.175, 0.0], [-3.854, 9.538, 0.0], [-1.927, 2.725, 0.0], [0.0, 4.088, 0.0], [-3.854, 5.45, 1.927], [-1.927, 6.812, 1.927], [-7.708, 5.45, 1.927], [-5.781, 6.812, 1.927], [0.0, 5.45, 1.927], [-1.927, 1.362, 1.927], [-1.927, 8.175, 3.854], [-3.854, 4.088, 3.854], [-5.781, 8.175, 3.854], [-3.854, 9.538, 3.854], [-1.927, 2.725, 3.854], [0.0, 4.088, 3.854], [-3.81, 5.412, 5.823], [-1.928, 6.816, 5.804], [-7.753, 5.472, 5.755], [-5.777, 6.76, 5.708], [-0.034, 5.401, 5.844], [-1.974, 1.338, 5.739], [1.865, 2.825, 7.413], [-3.891, 9.673, 7.725], [-2.008, 8.246, 7.684], [-1.908, 2.652, 7.649], [-3.835, 4.119, 7.877], [-0.103, 4.159, 7.902], [-5.48, 7.032, 9.383], [1.713, 6.337, 9.437], [-7.144, 5.444, 9.875], [-2.13, 7.114, 9.751], [2.009, 4.011, 9.754], [0.21, 8.072, 9.948], [-3.936, 5.423, 10.183], [-0.471, 5.349, 10.237], [-0.646, 2.695, 10.788], [-2.018, 9.119, 11.404], [-5.832, 7.219, 11.85], [2.629, 5.888, 11.903], [0.728, 4.142, 12.209], [-2.609, 3.798, 12.226], [-0.142, 7.178, 12.281], [-2.652, 6.634, 12.318], [-3.966, 8.847, 12.777], [-4.624, 5.284, 12.731], [-6.774, 5.292, 14.085], [-0.688, 5.359, 14.037], [-1.558, 8.307, 14.11], [-0.032, 2.37, 13.984], [-4.608, 7.2, 14.546], [1.298, 7.217, 14.496], [2.087, 4.429, 14.483], [-3.281, 4.602, 14.704], [-3.526, 8.955, 16.409], [-0.465, 0.702, 16.461], [-1.322, 3.504, 16.367], [-2.34, 6.393, 16.264], [1.446, 2.814, 16.672], [0.631, 5.504, 16.733], [-0.296, 8.272, 16.601], [-5.2, 5.484, 16.613], [2.7, 4.353, 18.923], [-2.223, 1.829, 18.516], [-3.05, 4.518, 18.481], [-4.318, 7.184, 18.545], [-0.135, 3.88, 18.886], [-1.22, 6.664, 18.738], [-1.992, 9.357, 18.683], [-7.071, 6.632, 19.078]]}}, {"contact_face": "(10-11)", "contact_strains_percent": [5.9, -4.2], "area_angstrom2": 63.0, "formula": "Ga41P44Ti52", "electron_barrier_eV": 1.18, "hole_barrier_eV": 1.05, "interface_energy_J_per_m2": -2.1, "rough_electron_barriers_at_the_semiconductors_upper_and_lower_faces_from_the_field_in_its_middle_eV": [1.04, 1.32], "k_mesh": [4, 4, 1], "largest_force_eV_per_angstrom": 0.061, "relaxation_settled": true, "thickest_mixed_layer_angstrom": 6.0, "contact_atoms": 52, "contact_atoms_over_3.6_angstrom_from_the_semiconductors": 11, "structure_from_the_learned_potential": {"lattice_angstrom": [[3.854, 5.45, 0.0], [-7.707, 5.45, 0.0], [-2.789, 2.066, 40.031]], "species": ["P", "Ti", "Ti", "Ti", "Ti", "Ti", "Ti", "Ti", "Ti", "Ti", "P", "Ti", "Ti", "P", "Ti", "Ti", "Ti", "Ga", "P", "Ti", "P", "Ti", "Ti", "Ga", "Ti", "Ga", "Ga", "P", "P", "P", "P", "Ga", "Ga", "Ga", "Ga", "Ga", "Ga", "P", "P", "P", "Ga", "P", "Ga", "P", "Ga", "P", "Ga", "P", "Ga", "P", "Ga", "P", "Ga", "P", "Ga", "P", "Ga", "P", "Ga", "P", "Ga", "P", "Ga", "P", "Ga", "P", "Ga", "P", "Ga", "P", "Ga", "P", "Ga", "P", "Ga", "P", "Ga", "P", "Ga", "P", "Ga", "P", "P", "P", "P", "Ga", "Ga", "Ga", "Ga", "Ga", "Ga", "P", "P", "P", "Ti", "P", "Ti", "Ga", "Ga", "Ti", "Ti", "Ga", "P", "Ti", "Ga", "Ti", "Ti", "Ti", "Ti", "P", "Ti", "P", "P", "Ti", "Ti", "Ti", "Ti", "Ti", "Ti", "Ti", "Ti", "Ti", "Ti", "Ti", "Ti", "Ti", "Ti", "Ti", "Ti", "Ti", "Ti", "Ti", "Ti", "Ti", "Ti", "Ti", "Ti"], "cartesian_positions_angstrom": [[-1.209, 9.634, -17.69], [-4.562, 7.715, -16.863], [-0.334, 2.518, -16.706], [0.744, 7.851, -16.982], [-0.791, 5.524, -15.654], [1.538, 4.497, -16.671], [-1.98, 7.445, -16.917], [-3.747, 5.165, -15.906], [-3.156, 10.079, -16.177], [-6.2, 6.91, -14.903], [-2.078, 3.403, -14.894], [2.349, 6.3, -14.72], [-3.171, 7.427, -14.449], [-4.962, 9.118, -14.573], [0.282, 3.65, -13.987], [-0.546, 8.243, -13.997], [-2.042, 5.134, -13.074], [-4.556, 5.537, -13.445], [0.297, 6.061, -13.295], [-3.043, 10.011, -13.229], [0.029, 1.382, -12.838], [-2.104, 2.468, -12.318], [-5.389, 7.794, -12.18], [-2.192, 7.705, -11.871], [2.098, 5.298, -11.784], [-4.139, 3.99, -11.577], [-0.055, 3.845, -11.392], [-3.855, 9.297, -11.067], [1.968, 6.987, -9.848], [-5.769, 6.907, -9.759], [-1.93, 6.75, -9.685], [-3.911, 5.431, -9.613], [0.081, 5.52, -9.573], [-3.79, 11.024, -9.431], [-1.936, 8.183, -7.758], [-5.772, 8.176, -7.765], [-1.903, 2.777, -7.75], [0.037, 4.126, -7.682], [-3.863, 4.088, -7.698], [-3.864, 9.562, -7.629], [-3.851, 5.453, -5.77], [-1.93, 6.825, -5.81], [-7.701, 5.475, -5.73], [-5.773, 6.825, -5.8], [0.0, 5.47, -5.761], [-1.923, 1.381, -5.818], [-1.927, 8.175, -3.854], [-3.854, 4.088, -3.854], [-5.781, 8.175, -3.854], [-3.854, 9.538, -3.854], [-1.927, 2.725, -3.854], [0.0, 4.088, -3.854], [-3.854, 5.45, -1.927], [-1.927, 6.812, -1.927], [-7.708, 5.45, -1.927], [-5.781, 6.812, -1.927], [0.0, 5.45, -1.927], [-1.927, 1.362, -1.927], [-1.927, 8.175, 0.0], [-3.854, 4.088, 0.0], [-5.781, 8.175, 0.0], [-3.854, 9.538, 0.0], [-1.927, 2.725, 0.0], [0.0, 4.088, 0.0], [-3.854, 5.45, 1.927], [-1.927, 6.812, 1.927], [-7.708, 5.45, 1.927], [-5.781, 6.812, 1.927], [0.0, 5.45, 1.927], [-1.927, 1.362, 1.927], [-1.927, 8.175, 3.854], [-3.854, 4.088, 3.854], [-5.781, 8.175, 3.854], [-3.854, 9.538, 3.854], [-1.927, 2.725, 3.854], [0.0, 4.088, 3.854], [-3.845, 5.442, 5.779], [-1.928, 6.809, 5.776], [-7.715, 5.492, 5.712], [-5.777, 6.822, 5.815], [-0.017, 5.441, 5.769], [-1.953, 1.373, 5.825], [-3.856, 9.557, 7.575], [-0.029, 4.06, 7.701], [-3.832, 4.078, 7.717], [-5.765, 8.198, 7.759], [-1.933, 8.199, 7.674], [-1.93, 2.669, 7.817], [-0.08, 5.63, 9.401], [-3.791, 10.786, 9.551], [-3.88, 5.468, 9.615], [-5.818, 6.912, 9.786], [-1.996, 7.004, 9.742], [1.918, 6.79, 9.871], [-2.367, 9.089, 11.179], [-0.068, 4.533, 11.579], [2.372, 4.672, 11.592], [-4.244, 7.301, 11.914], [-3.72, 4.405, 11.898], [0.421, 6.941, 12.05], [0.874, 2.187, 12.202], [-1.591, 3.194, 12.64], [-3.418, 10.717, 12.738], [-1.957, 6.022, 13.194], [-1.389, 8.539, 13.437], [-4.187, 8.761, 14.042], [-5.292, 5.65, 14.047], [0.391, 4.401, 14.06], [2.736, 6.563, 14.184], [1.149, 2.179, 14.783], [-2.962, 3.9, 14.667], [0.19, 6.76, 14.711], [-3.268, 6.416, 15.218], [-1.82, 8.303, 15.998], [-1.282, 5.428, 16.397], [-4.828, 7.858, 16.542], [-0.194, 2.895, 16.734], [-3.259, 10.869, 16.529], [1.634, 5.131, 16.509], [-2.943, 2.396, 16.819], [-4.237, 5.053, 16.975], [0.075, 6.363, 18.719], [-3.028, 6.8, 18.755], [-1.044, 1.288, 18.78], [-5.863, 6.711, 18.714], [0.348, 3.742, 19.328], [-2.371, 3.872, 18.94], [-4.66, 9.349, 18.785], [-1.474, 8.917, 18.782], [-1.4, 5.637, 20.785], [-4.201, 5.253, 20.732], [1.526, 5.604, 21.126], [-7.006, 4.983, 20.499], [-1.223, 2.897, 21.533], [-0.165, 8.068, 21.31], [1.721, 2.252, 21.269], [-3.044, 7.794, 21.438]]}, "structure_relaxed_in_r2scan": {"lattice_angstrom": [[3.854, 5.45, 0.0], [-7.707, 5.45, 0.0], [-2.837, 2.022, 40.048]], "species": ["P", "Ti", "Ti", "Ti", "Ti", "Ti", "Ti", "Ti", "Ti", "Ti", "P", "Ti", "Ti", "P", "Ti", "Ti", "Ti", "Ga", "P", "Ti", "P", "Ti", "Ti", "Ga", "Ti", "Ga", "Ga", "P", "P", "P", "P", "Ga", "Ga", "Ga", "Ga", "Ga", "Ga", "P", "P", "P", "Ga", "P", "Ga", "P", "Ga", "P", "Ga", "P", "Ga", "P", "Ga", "P", "Ga", "P", "Ga", "P", "Ga", "P", "Ga", "P", "Ga", "P", "Ga", "P", "Ga", "P", "Ga", "P", "Ga", "P", "Ga", "P", "Ga", "P", "Ga", "P", "Ga", "P", "Ga", "P", "Ga", "P", "P", "P", "P", "Ga", "Ga", "Ga", "Ga", "Ga", "Ga", "P", "P", "P", "Ti", "P", "Ti", "Ga", "Ga", "Ti", "Ti", "Ga", "P", "Ti", "Ga", "Ti", "Ti", "Ti", "Ti", "P", "Ti", "P", "P", "Ti", "Ti", "Ti", "Ti", "Ti", "Ti", "Ti", "Ti", "Ti", "Ti", "Ti", "Ti", "Ti", "Ti", "Ti", "Ti", "Ti", "Ti", "Ti", "Ti", "Ti", "Ti", "Ti", "Ti"], "cartesian_positions_angstrom": [[-1.346, 9.842, -17.741], [-4.521, 7.702, -16.869], [-0.303, 2.509, -16.709], [0.852, 7.681, -16.929], [-0.755, 5.525, -15.737], [1.596, 4.559, -16.714], [-1.902, 7.6, -16.897], [-3.589, 5.115, -16.051], [-3.099, 10.086, -16.049], [-6.245, 6.981, -14.92], [-2.048, 3.398, -14.89], [2.337, 6.306, -14.689], [-3.193, 7.46, -14.456], [-4.972, 9.149, -14.598], [0.282, 3.666, -13.997], [-0.542, 8.252, -14.104], [-2.141, 5.173, -13.164], [-4.658, 5.48, -13.68], [0.251, 6.062, -13.296], [-3.133, 9.997, -13.176], [0.003, 1.383, -12.834], [-2.154, 2.534, -12.298], [-5.411, 7.775, -12.226], [-2.183, 7.711, -11.863], [2.04, 5.334, -11.719], [-4.241, 4.069, -11.7], [-0.135, 3.92, -11.442], [-3.93, 9.286, -11.026], [1.951, 7.005, -9.845], [-5.761, 6.904, -9.774], [-1.948, 6.744, -9.685], [-3.909, 5.396, -9.649], [0.052, 5.498, -9.566], [-3.792, 11.03, -9.432], [-1.947, 8.167, -7.762], [-5.764, 8.175, -7.777], [-1.919, 2.765, -7.731], [0.026, 4.108, -7.676], [-3.874, 4.065, -7.708], [-3.86, 9.562, -7.623], [-3.86, 5.44, -5.788], [-1.937, 6.816, -5.801], [-7.697, 5.472, -5.735], [-5.771, 6.828, -5.806], [-0.004, 5.463, -5.764], [-1.923, 1.372, -5.8], [-1.927, 8.175, -3.854], [-3.854, 4.088, -3.854], [-5.781, 8.175, -3.854], [-3.854, 9.538, -3.854], [-1.927, 2.725, -3.854], [0.0, 4.088, -3.854], [-3.854, 5.45, -1.927], [-1.927, 6.812, -1.927], [-7.708, 5.45, -1.927], [-5.781, 6.812, -1.927], [0.0, 5.45, -1.927], [-1.927, 1.362, -1.927], [-1.927, 8.175, 0.0], [-3.854, 4.088, 0.0], [-5.781, 8.175, 0.0], [-3.854, 9.538, 0.0], [-1.927, 2.725, 0.0], [0.0, 4.088, 0.0], [-3.854, 5.45, 1.927], [-1.927, 6.812, 1.927], [-7.708, 5.45, 1.927], [-5.781, 6.812, 1.927], [0.0, 5.45, 1.927], [-1.927, 1.362, 1.927], [-1.927, 8.175, 3.854], [-3.854, 4.088, 3.854], [-5.781, 8.175, 3.854], [-3.854, 9.538, 3.854], [-1.927, 2.725, 3.854], [0.0, 4.088, 3.854], [-3.842, 5.455, 5.782], [-1.91, 6.815, 5.785], [-7.716, 5.482, 5.722], [-5.78, 6.824, 5.816], [-0.0, 5.435, 5.776], [-1.941, 1.372, 5.812], [-3.854, 9.536, 7.566], [-0.019, 4.052, 7.708], [-3.818, 4.105, 7.721], [-5.755, 8.163, 7.79], [-1.908, 8.218, 7.683], [-1.928, 2.675, 7.804], [-0.047, 5.608, 9.428], [-3.786, 10.748, 9.547], [-3.802, 5.468, 9.661], [-5.806, 6.871, 9.821], [-1.95, 7.042, 9.749], [1.942, 6.775, 9.822], [-2.373, 9.148, 11.244], [-0.014, 4.58, 11.635], [2.389, 4.745, 11.615], [-4.191, 7.342, 11.9], [-3.714, 4.447, 11.952], [0.435, 6.993, 12.04], [0.923, 2.235, 12.223], [-1.578, 3.223, 12.601], [-3.406, 10.784, 12.791], [-1.897, 6.041, 13.203], [-1.377, 8.583, 13.505], [-4.155, 8.794, 14.044], [-5.247, 5.704, 14.041], [0.354, 4.42, 14.136], [2.766, 6.627, 14.208], [1.185, 2.21, 14.803], [-2.894, 3.964, 14.679], [0.254, 6.811, 14.751], [-3.235, 6.504, 15.194], [-1.779, 8.348, 16.07], [-1.258, 5.455, 16.387], [-4.796, 7.981, 16.56], [-0.141, 2.907, 16.756], [-3.218, 10.811, 16.588], [1.625, 5.247, 16.615], [-2.916, 2.518, 16.862], [-4.218, 5.149, 16.945], [0.021, 6.488, 18.742], [-3.07, 6.889, 18.817], [-1.068, 1.337, 18.819], [-5.871, 6.748, 18.729], [0.302, 3.818, 19.282], [-2.467, 3.974, 19.003], [-4.708, 9.435, 18.868], [-1.533, 9.12, 18.804], [-1.456, 5.696, 20.788], [-4.25, 5.376, 20.797], [1.447, 5.573, 21.133], [-7.01, 5.11, 20.624], [-1.322, 3.043, 21.503], [-0.255, 8.167, 21.242], [1.711, 2.426, 21.226], [-3.107, 7.888, 21.476]]}}], "notes_on_the_results": {"notes": ["in cells 1 and 2 the two interfaces together are rich in the semiconductor's anions, as the search could choose among a face's endings and add atoms; a real contact with fewer to draw on could have another barrier", "in all of its cells the two crystals have mixed, so the interface isn't abrupt: the barrier there is that of the mixed layer found, and not of the contact's own crystal and face, and the interface energy includes the heat of that reaction, as far as this thin cell and short search let it go", "the search could add or remove atoms at the chemical potentials given, as if from a reservoir, and the interface energy includes what that gained; had the two crystals been their only source, with pure elements left over, the same cells would give −1.80 J/m², or less if those elements reacted in turn"]}, "run_times": ["structure search with the learned potential PET-MAD, 5 runs (123 to 230 atoms): 493 to 796 s each on 16 vCPUs (AMD EPYC, Intel Xeon).", "r²SCAN relaxation in our DFT code, 2 runs (123 to 137 atoms): 244 to 325 s each on 16 vCPUs (AMD EPYC).", "r²SCAN single point in our DFT code (123 atoms): 784 s on 16 vCPUs (AMD EPYC).", "r²SCAN single point in our DFT code (137 atoms): 253 s on 16 vCPUs (AMD EPYC)."]}